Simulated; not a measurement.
{"formula": "C9H16O4", "space_group": "P-1", "property": "Bader charges", "method": {"name": "r²SCAN+rVV10, with Bader's analysis of the density", "program": "our DFT code", "known_error": "In our tests on over 100 crystals, our DFT code's and VASP's mean charges of an element differed by 0.01 e in the median, and by about 0.3 e at most, in perchlorates, where our DFT code's match a calculation with all the electrons."}, "notes": ["Sites are numbered by element in the order of the structure's list, and are given only where an element's atoms differ by 0.05 e or more.", "A Bader charge is not an oxidation state: in a salt it's usually smaller, and in an alloy it also counts how the atoms share the space.", "Our own script averages the atoms' charges, and gives any maximum of the density on a bond between two like atoms of a non-metal or metalloid to those atoms.", "The remaining notes are on the crystal's structure and ground state.", "In a crystal of molecules, the gap in r²SCAN+rVV10 was typically 35 to 45% narrower than by G₀W₀ in our tests."], "structure": {"cell": {"a": 7.225, "b": 7.789, "c": 8.418, "alpha": 89.65, "beta": 106.69, "gamma": 90.89}, "sites": [["C", "2i", 0.0121, 0.2658, 0.363], ["C", "2i", 0.0795, 0.1726, 0.2301], ["C", "2i", 0.0809, 0.8366, 0.9286], ["C", "2i", 0.174, 0.8109, 0.6128], ["C", "2i", 0.2304, 0.7038, 0.4828], ["C", "2i", 0.267, 0.9108, 0.913], ["C", "2i", 0.3326, 0.8181, 0.7782], ["C", "2i", 0.4103, 0.7669, 0.4411], ["C", "2i", 0.4597, 0.6635, 0.3093], ["H", "2i", 0.0125, 0.5995, 0.6737], ["H", "2i", 0.1271, 0.2639, 0.4804], ["H", "2i", 0.1149, 0.0394, 0.269], ["H", "2i", 0.11, 0.7003, 0.3689], ["H", "2i", 0.1357, 0.3494, 0.9389], ["H", "2i", 0.1462, 0.9434, 0.5667], ["H", "2i", 0.2067, 0.235, 0.2092], ["H", "2i", 0.2405, 0.0457, 0.8767], ["H", "2i", 0.2515, 0.5711, 0.5272], ["H", "2i", 0.3083, 0.459, 0.0486], ["H", "2i", 0.3762, 0.906, 0.033], ["H", "2i", 0.3746, 0.6871, 0.819], ["H", "2i", 0.3593, 0.336, 0.8254], ["H", "2i", 0.3984, 0.901, 0.4002], ["H", "2i", 0.4614, 0.8847, 0.7643], ["H", "2i", 0.4626, 0.2382, 0.45], ["O", "2i", 0.0628, 0.7863, 0.0618], ["O", "2i", 0.2466, 0.422, 0.9344], ["O", "2i", 0.385, 0.5247, 0.2587], ["O", "2i", 0.403, 0.2624, 0.7434]], "relaxed_in": "r²SCAN+rVV10", "starting_structure": "a measured one from the Crystallography Open Database"}, "values": {"mean_charges_e": {"C": 0.3, "H": 0.14, "O": -1.25}, "charges_of_unlike_sites_e": {"C1": 0.01, "C2": -0.03, "C3": 0.98, "C4": 0.05, "C5": 0.03, "C6": -0.03, "C7": 0.02, "C8": 0.01, "C9": 1.67, "H1": 0.03, "H2": 0.02, "H3": 0.04, "H4": 0.02, "H5": 0.63, "H6": -0.02, "H7": 0.04, "H8": 0.05, "H9": 0.01, "H10": 0.63, "H11": 0.04, "H12": 0.04, "H13": 0.66, "H14": 0.03, "H15": 0.0, "H16": 0.05}, "mean_basin_volumes_Å3": {"C": 7.6, "H": 5.5, "O": 17.6}}, "ground_state": {"method": "r²SCAN+rVV10", "program": "our DFT code", "energy_above_hull_meV_per_atom": 95, "magnetic_order": "none"}, "notes_on_the_results": {"notes": ["The remaining notes are on the crystal's structure and ground state.", "Its volume ends 6% smaller than in the measured structure from which it began. The calculation leaves out thermal and zero-point expansion."]}, "run_times": {"this_property": ["Our DFT code, r²SCAN+rVV10 single point with Bader charges (58 atoms, 80 k-points): 29 s on 16 vCPUs (AMD EPYC)."]}}